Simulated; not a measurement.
{"formula": "CuInSeS", "space_group": "Cc", "property": "surface energy and band edges", "of": {"face": "(1 1 0)", "terminations": ["S, with In at 0.71 Å beneath it as cut", "Cu, with S at 0.62 Å beneath it as cut"]}, "method": {"name": "r²SCAN on a slab, with HSE06 for the band edges that are marked so", "program": "dft", "known_error": "In our tests on ten faces, ionisation energies were on average 0.4 eV off in HSE06 and 0.8 in r²SCAN, and up to 1.1 and 1.7 too low (MgO), and seven faces' affinities 0.3 and 0.4 eV off on average, and up to 0.9 and 1.2; the surface energy is untested."}, "notes": ["The cut breaks 5.6 Cu–S (2.28 to 2.29 Å), 2.8 Cu–Se (2.46 Å) and 2.8 In–S (2.51 Å) bonds per nm², for the two new faces together.", "The slab's two sides differ, so its energy and stress are their means, and any pair of numbers is in the order of the terminations.", "The slab is bare and stoichiometric. A learned potential (PET-OMat) chose its cut and starting positions, from which r²SCAN relaxed it, with its middle held. A reconstruction may have been missed.", "The remaining notes are on the crystal's structure and ground state.", "r²SCAN puts Cu's and Ag's filled d levels too high, so such a compound's gap is typically 0.6 to 1.1 eV too narrow, and can close."], "caution": "Some of these results are doubtful; see the notes after them.", "structure": {"cell": {"a": 8.006, "b": 8.007, "c": 6.958, "beta": 125.06}, "sites": [["Cu", "4a", 0, 0.1088, 0], ["In", "4a", 0.0193, 0.3709, 0.4992], ["Se", "4a", 0.3713, 0.1419, 0.2489], ["S", "4a", 0.401, 0.3873, 0.7497]], "relaxed_in": "r²SCAN", "starting_structure": "a calculated one from the Open Quantum Materials Database", "slab": {"atoms": 32, "thickness_A": 20.3, "surface_cell": {"a": 5.66, "b": 6.96, "gamma": 114.0}}}, "values": {"mean_surface_energy_J_per_m2": 0.5, "ionisation_energy_eV": [5.3, 5.17], "electron_affinity_eV": [5.05, 4.92], "ionisation_energy_hse06_eV": [5.88, 5.74], "electron_affinity_hse06_eV": [4.87, 4.73], "mean_tensile_surface_stress_averaged_over_directions_N_per_m": -0.2, "outer_atoms_move_out_from_slab_middle_A": [{"S": -0.08}, {"Cu": -0.89}]}, "ground_state": {"method": "r²SCAN", "program": "dft", "energy_above_hull_meV_per_atom": 2, "magnetic_order": "none"}, "notes_on_the_results": {"notes": ["Relaxing moves Cu atoms by up to 1.1 Å, so the values are of a face that has rearranged, and may no longer end as it was cut.", "Another cut of this face gives 0.45 J/m², as the mean of its two sides."]}, "run_times": {"this_property": ["The learned potential PET-OMat, first guess at the structure, which DFT may not use (8 atoms): 12 s on 4 vCPUs (AMD EPYC).", "The learned potential PET-OMat, screening and relaxations of candidate slabs, 3 runs (at most 128 atoms): from 39 s (1 face) to 4.1 min (14 faces) on 16 vCPUs, summing to 5.5 min.", "r²SCAN relaxation in a fixed cell, 10 runs (16 k-points, cell with vacuum): from 26 s (24 atoms, 4 steps) to 60 s (40 atoms, 5 steps) on 16 vCPUs (AMD EPYC), summing to 6.7 min.", "r²SCAN single point, 13 runs (25 k-points, cell with vacuum): from 23 s (24 atoms) to 41 s (32 atoms) on 16 vCPUs (AMD EPYC), summing to 6.9 min.", "r²SCAN single point, 8 runs: from 19 s (24 atoms, 9 k-points, cell with vacuum) to 33 s (8 atoms, 225 k-points) on 4 vCPUs (AMD EPYC), summing to 3.3 min.", "r²SCAN single point with band energies, 5 runs (25 k-points, cell with vacuum): from 56 s (32 atoms, bands at 29 k-points) to 76 s (40 atoms, bands at 20 k-points) on 16 vCPUs (AMD EPYC), summing to 5.3 min.", "r²SCAN single point with band energies, 2 runs (8 atoms, bands at 1 k-point): 12 s (75 k-points) and 16 s (5×5×5 k-mesh) on 4 vCPUs (AMD EPYC).", "HSE06 single point with band energies (8 atoms, 75 k-points, bands at 1 k-point): 33 s on 16 vCPUs (AMD EPYC).", "HSE06 single point, 5 runs (24 atoms, 9 k-points, cell with vacuum): 65 to 93 s each on 16 vCPUs (AMD EPYC), summing to 6.3 min.", "Together these used 8.6 vCPU-hours.", "These runs were for 5 cuts of its faces together."]}}